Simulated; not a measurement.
{"formula": "Mg2Ir6B", "space_group": "Fm-3m", "property": "Mössbauer parameters", "of": {"nucleus": "193Ir"}, "method": {"name": "r²SCAN", "program": "dft", "known_error": "These runs use's own PAW data, which differ from the ground state's."}, "notes": ["Spin–orbit coupling is left out, which can move the gradients at and beside Ir. In our tests it moved some heavy elements' by next to nothing, and Bi's in Bi₂Se₃ by over half."], "values": {"sites": {"Ir": {"isomer_shift_mm_per_s": 0.04, "quadrupole_splitting_mm_per_s": -2.86, "Vzz_1e21_V_per_m2": -18.6, "asymmetry": 0, "Vzz_axis": "along ⟨100⟩ (towards a neighbouring B)"}}}, "structure": {"cell": {"a": 7.948}, "sites": [["Mg", "8c", 0.25, 0.25, 0.25], ["Ir", "24e", 0.2603, 0, 0], ["B", "4a", 0, 0, 0]], "relaxed_in": "r²SCAN", "starting_structure": "a calculated one from the Alexandria database"}, "ground_state": {"method": "r²SCAN", "program": "dft", "energy_above_hull_meV_per_atom": 43, "magnetic_order": "none"}, "notes_on_the_results": {"notes": ["The parameters are for atoms at rest. Velocities are for the γ ray of 73 keV. The splitting has the sign of eQVzz, for the ground level's tabulated quadrupole moment Q of +751 mb (Stone, IAEA, INDC(NDS)-0833, 2021).", "By Löwdin's projections in the DFT code, Ir's d orbitals hold 8.07 electrons, and dxy + dx²−y² − (dxz + dyz)/2 − dz² is +0.26, with z along the axis of Vzz. These counts move charge from anions to cations, so they compare only between sites with like neighbours, and to about 0.03 electron. A positive imbalance makes Vzz more positive, but uneven p orbitals, which aren't counted, often outweigh it.", "The isomer shift is against Ir metal, from the density at the nucleus by a straight line that is fitted to the measured shifts of 7 sites. So few sites make the known error itself unsure, and five of them are complex ions, which we calculated in salts of our own choice."]}, "run_times": {"this_property": ["r²SCAN single point with electric field gradients (9 atoms, 15×15×15 k-mesh): 54 s on 4 vCPUs (Intel Xeon).", "r²SCAN single point with electric field gradients on a coarser k-mesh as a check (9 atoms, 12×12×12 k-mesh): 17 s on 4 vCPUs (Intel Xeon).", "r²SCAN single point (9 atoms, 9×9×9 k-mesh): 10 s on 4 vCPUs (AMD EPYC).", "Together these used 5.4 vCPU-minutes."]}}